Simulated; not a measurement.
{"formula": "Y3Au2Zn9", "space_group": "Immm", "property": "Mössbauer parameters", "of": {"nucleus": "197Au"}, "method": {"name": "r²SCAN", "program": "dft", "known_error": "Those of linear gold(I) were 11 to 38% too small, and those of square-planar gold(III) up to 1.9 mm/s off, most of all where the measured one is near zero."}, "notes": ["Spin–orbit coupling is left out, which can move the gradients at and beside Au. In our tests it moved some heavy elements' by next to nothing, and Bi's in Bi₂Se₃ by over half.", "Where the asymmetry is near 1, the signs and Vzz's axis say little.", "The line was fitted to shifts from −1.47 to +2.45 mm/s, so one outside that range may be further off."], "values": {"sites": {"Au": {"isomer_shift_mm_per_s": null, "quadrupole_splitting_mm_per_s": 1.84, "Vzz_1e21_V_per_m2": 15.1, "asymmetry": 0.97}}}, "structure": {"cell": {"a": 4.322, "b": 8.833, "c": 13.04}, "sites": [["Y", "2a", 0, 0, 0], ["Y", "4i", 0, 0, 0.3017], ["Au", "4h", 0, 0.1988, 0.5], ["Zn", "2d", 0.5, 0, 0.5], ["Zn", "8l", 0, 0.2787, 0.1356], ["Zn", "8l", 0, 0.3611, 0.3314]], "relaxed_in": "r²SCAN", "starting_structure": "a calculated one from the Alexandria database"}, "ground_state": {"method": "r²SCAN", "program": "dft", "energy_above_hull_meV_per_atom": 28, "magnetic_order": "none"}, "notes_on_the_results": {"notes": ["The parameters are for atoms at rest. Velocities are for the γ ray of 77.3 keV. The splitting has the sign of eQVzz, for the ground level's tabulated quadrupole moment Q of +547 mb (Stone, IAEA, INDC(NDS)-0833, 2021).", "At Au the isomer shift comes out as +3.03 mm/s.", "At Au the asymmetry is so near 1 that the quadrupole splitting and Vzz have no sign.", "By Löwdin's projections in the DFT code, Au's d orbitals hold 9.70 electrons, and dxy + dx²−y² − (dxz + dyz)/2 − dz² is +0.02, with z along the axis of Vzz. These counts move charge from anions to cations, so they compare only between sites with like neighbours, and to about 0.03 electron. A positive imbalance makes Vzz more positive, but uneven p orbitals, which aren't counted, often outweigh it.", "The isomer shift is against a source in Pt, from the density at the nucleus by a straight line that is fitted to the measured shifts of 12 sites. It misses those by nearly a fifth of their range, so the shift isn't given as a value."]}, "run_times": {"this_property": ["r²SCAN single point with electric field gradients (14 atoms, 768 k-points): 84 s on 4 vCPUs (Intel Xeon).", "r²SCAN single point with electric field gradients on a coarser k-mesh as a check (14 atoms, 400 k-points): 21 s on 4 vCPUs (Intel Xeon).", "r²SCAN single point (14 atoms, 400 k-points): 19 s on 16 vCPUs (AMD EPYC).", "Together these used 12 vCPU-minutes."]}}